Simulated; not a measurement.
{"formula": "Li2Ca7TlN2", "space_group": "Cmmm", "property": "optical response and colour of a metal", "method": {"name": "r²SCAN", "program": "dft", "known_error": "In our tests on 21 metals, its reflectance near 633 nm missed the measured one by 4 percentage points in the median, but by 19 to 28 in copper, TiN and AuAl₂, and in an earlier test by 38 in VN."}, "notes": ["The spectrum is that of independent particles, without local fields or spin–orbit coupling. The free electrons' damping isn't calculated, but taken as 0.1 eV. The transitions between bands are smeared by 0.1 eV, and their lifetimes, which would smooth peaks and dips, are left out.", "A reflectance is a flat surface's at normal incidence, and the colour is that of its mirror reflection in daylight. They and ε are means over polarisations. The film is free-standing and has that mean ε, and the sunlight is AM1.5G. The sphere is far smaller than the wavelength, and a value for a range is a mean over photon energy. The dip is the lowest clear local minimum from 390 to 750 nm, and its place is only rough.", "The lowest plasmon is taken as the first energy at which ε₁ rises through zero with an ε₂ under 2, or under 5 if that zero is sharp. The strongest peak of energy loss can lie far higher."], "values": {"unscreened_plasma_energy_of_free_electrons_eV": 3.18, "least_unscreened_plasma_energy_over_polarisations_eV": 1.18, "polarisation_of_plasmon_and_onset": "along a", "lowest_plasmon_eV": 6.11, "interband_onset_eV": null, "reflectance_percent": {"450 nm": 24, "550 nm": 28, "633 nm": 29, "650 nm": 27}, "permittivity_at_633_nm": {"ε1": 0.38, "ε2": 5.5}, "dip_in_reflectance": {"wavelength_nm": 410, "reflectance_percent": 23}, "interband_ε2": {"0.5 eV": 25, "0.75 eV": 26, "1 eV": 12, "1.25 eV": 7.0, "1.5 eV": 3.4, "2 eV": 5.2, "3 eV": 4.4, "5 eV": 3.4}, "colour_CIELAB": {"L*": 60, "a*": -2, "b*": 6, "C*": 6}, "sunlight_absorbed_by_an_opaque_piece_percent": 52, "daylight_through_a_10_nm_film_percent": 61, "width_of_hyperbolic_range_eV": 0.02, "absorption_of_a_small_sphere_in_water_um2_per_um3": {"400 to 700 nm": 27, "700 to 1350 nm": 22}, "mean_interband_ε2_from_800_to_2500_nm": 14}, "structure": {"cell": {"a": 4.901, "b": 25.885, "c": 4.933}, "sites": [["Li", "4i", 0, 0.2137, 0], ["Ca", "2c", 0.5, 0, 0.5], ["Ca", "4i", 0, 0.4079, 0], ["Ca", "4j", 0, 0.0914, 0.5], ["Ca", "4j", 0, 0.3126, 0.5], ["Tl", "2a", 0, 0, 0], ["N", "4j", 0, 0.4011, 0.5]], "relaxed_in": "r²SCAN", "starting_structure": "a calculated one, made by putting other elements into a structure from the Materials Project or the Crystallography Open Database and relaxing it with the learned potential PET-OMat"}, "ground_state": {"method": "r²SCAN", "program": "dft", "energy_above_hull_meV_per_atom": 10, "magnetic_order": "none"}, "notes_on_the_results": {"notes": ["The free electrons' plasma energy is 3.18 eV (3.8 along a, 1.2 along b and 3.8 along c). The plasmon is given for light polarised along a, where the crystal conducts best. That polarisation's ε₁ first rises through zero at 1.74 eV, but with an ε₂ of 3.0 that is too damped to count as a plasmon. With such a loss a zero counts only if its width is under a fifth of its energy, and this one's width is 0.47 eV. The lowest zero that is sharp, or has little loss, is the plasmon at 6.11 eV. By axis, the lowest plasmons are: 6.11 eV (a zero at 1.74 eV is too damped) along a, none under 8 eV (a zero at 0.11 eV is too damped) along b and 6.12 eV (a zero at 1.79 eV is too damped) along c.", "Up to 8 eV, the mean ε₂ of the transitions between bands has a local peak of 6.0 at 3.5 eV. For light polarised along a, the ε₂ of the transitions between bands is already over 1 at 0.3 eV, the lowest energy that is looked at, so no onset is given. A clear window, in which it stays under 1 just above the plasmon, is looked for only where the plasmon lies under 5 eV.", "At 633 nm, by axis, ε is 1.1 + 4.4i along a, −1.4 + 8.7i along b and 1.4 + 3.4i along c. Depending on the polarisation, it reflects 24% along a, 44% along b and 19% along c, a contrast of 25 points.", "Between 0.5 and 5 eV, a small sphere of it in water absorbs with its most prominent peak at 1.57 eV, where its cross-section for each volume is 50 μm² per μm³ and ε is −3.0 + 2.8i for the polarisation that absorbs most. By 5 eV that cross-section has risen further, to 75. The sphere's plasmon needs ε₁ near −3.5 and a small ε₂.", "From 4.21 eV to 5.30 eV, ε₁ is negative for one polarisation and positive for another, and that is the widest of several such stretches. But to count as hyperbolic it has to be larger in size than ε₂ in both, and no such range is 0.05 eV wide. Within that stretch it comes nearest at 4.56 eV, where ε is −1.4 + 3.4i along a, 1.7 + 4.0i along b and −1.3 + 3.4i along c."]}, "run_times": {"this_property": ["r²SCAN single point with independent-particle optics (12 atoms, 243 k-points, 172 bands, k·p interpolation between the k-points): 3.7 min on 4 vCPUs (Intel Xeon)."]}}